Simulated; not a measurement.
{"formula": "Sc3Pd2", "space_group": "P4/mbm", "property": "relaxed structure and formation energy", "method": {"name": "r²SCAN", "program": "dft", "known_error": "On alloys and other crystals with few anions or none in our tests, it missed measured formation enthalpies by 0.05 eV per atom and volumes by 1.5% on average. Its competing phases and elements may have used any of our builds. Put on one zero, their energies agreed within 0.13 meV per atom in nine of ten, but about one magnetic run in fifty ended in another state."}, "notes": ["A learned potential took the relaxation's first steps, and DFT finished it. No distortion of lower symmetry was looked for, except any that an order of spins or orbitals brings, so the crystal may be unstable against one.", "The hull is built from a list of measured and predicted phases of these elements, in the same method. Most of those were relaxed by a learned potential and then loosely by DFT, which in a few left the potential's cell as it was.", "In our tests the cohesive energies of 22 transition metals missed by 0.4 eV per atom on average, and a compound carries its elements' errors in proportion.", "The states at the Fermi level are averaged over about 0.1 eV.", "A label such as Sc1 counts that element's sites, in the structure's order.", "The formation energy is relative to hcp Sc (ferromagnetic in r²SCAN, unlike the real metal; the moments lower that metal by about 40 meV per Sc atom) and fcc Pd (ferromagnetic in r²SCAN, unlike the real metal; the moments lower that metal by about 10 meV per Pd atom)."], "values": {"formation_energy_eV_per_atom": -0.704, "energy_above_hull_meV_per_atom": 56, "cohesive_energy_eV_per_atom": 4.76, "band_gap_eV": 0.0, "states_at_fermi_level_per_eV_per_atom": 0.69, "unenhanced_sommerfeld_coefficient_mJ_per_K2_per_mol_of_atoms": 1.63, "density_g_per_cm3": 5.83, "volume_Å3_per_atom": 19.8, "magnetic_order": "none", "dimensions_of_bonding": 3, "is_polar": false, "nearest_neighbours_Å": {"Sc–Pd": 2.78}, "neighbours": {"Sc1": "4 Pd at 2.82 Å and 8 Sc at 3.31 Å", "Sc2": "6 Pd (2 at 2.78 and 4 at 2.88 Å) and 5 Sc (4 at 3.31 and 1 at 3.35 Å)", "Pd": "8 Sc (2 at 2.78, 2 at 2.82 and 4 at 2.88 Å) and 1 Pd at 2.82 Å"}, "lowest_mixture_of_other_formulas": [{"formula": "Sc2Pd", "space_group": "Fd-3m", "share_of_atoms": 0.6, "formation_energy_eV_per_atom": -0.662, "structure_is_from": "the Materials Project"}, {"formula": "ScPd", "space_group": "Pm-3m", "share_of_atoms": 0.4, "formation_energy_eV_per_atom": -0.908, "structure_is_from": "the Materials Project"}], "energy_above_that_mixture_meV_per_atom": 56}, "structure": {"cell": {"a": 7.279, "c": 3.737}, "sites": [["Sc", "2a", 0, 0, 0], ["Sc", "4h", 0.1626, 0.6626, 0.5], ["Pd", "4g", 0.363, 0.863, 0]], "relaxed_in": "r²SCAN", "before_relaxation": {"source": "a calculated one from the Alexandria database", "space_group": "P4/mbm", "cell": {"a": 7.35, "c": 3.707}, "sites": [["Sc", "2a", 0, 0, 0], ["Sc", "4h", 0.1623, 0.6623, 0.5], ["Pd", "4g", 0.3628, 0.8628, 0]]}}, "notes_on_the_results": {"notes": ["Another structure of this formula, one built by analogy with a form of Y₃Pd₂, in space group R-3, lies 4 meV per atom above the crystal, which counts as a tie, and has nearly the same volume.", "No lower state came from starting with parallel or opposed spins."]}, "run_times": {"relaxation_and_ground_state": ["The learned potential PET-MAD, first guess at the structure, which DFT may not use (10 atoms): 14 s on 4 vCPUs (AMD EPYC).", "r²SCAN single point, 8 runs (10 atoms): from 8 s (160 k-points, light settings) to 17 s (160 k-points, spin-polarised, light settings) on 4 vCPUs, summing to 1.8 min.", "r²SCAN single point, 4 runs (spin-polarised, light settings): from 7 s (10 atoms, 160 k-points) to 28 s (20 atoms, 96 k-points) on 16 vCPUs, summing to 70 s.", "r²SCAN relaxation (10 atoms, 192 k-points, 6 steps): 26 s on 4 vCPUs (Intel Xeon).", "r²SCAN single point with band energies (10 atoms, 216 k-points, bands at 138 k-points): 10 s on 16 vCPUs (AMD EPYC).", "Together these used 31 vCPU-minutes."]}}